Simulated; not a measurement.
{"formula": "GdRu2", "space_group": "Fd-3m", "property": "orbital make-up of the electronic states", "method": {"name": "r²SCAN, with Löwdin's projections of the states", "program": "our DFT code", "known_error": "In our tests on 61 crystals, our DFT code and VASP agreed within 0.05 eV on a centre and 1 point on a share nine times in ten, but another choice of orbitals often changes a share by 10 to 60% of itself, and typically moves a centre by 0.1 eV, or by 0.3 for an early metal's d and 0.7 for a metal's p."}, "notes": ["Our DFT code projects the states on free atoms' orbitals, made orthogonal by Löwdin's method, and our own script averages over energy, so counts and shares are approximate.", "A shell's centre is the mean energy of the middle 80% of its filled states, over all its element's atoms, and its marks are the means around their 10% and 90% points. Its count includes its share of the bonds, so a formally empty shell has one too.", "r²SCAN puts Gd's filled 4f states about 3 eV too high, and its empty ones too low.", "Energies are from the Fermi level, and states are counted down to −12 eV, or −17 for Gd 5d. A shell may have gaps between its marks, so its centre is a mean and needn't be a level. Weight in a distant band can pull a mark far out, and the centre too.", "Densities of states are of both spins, and are converged to about 5%, except beside narrow peaks and in dips. Those at the Fermi level are averaged over about 0.1 eV, so beside a steep edge they take in its tail.", "The rest of the states lies in shells that aren't named, such as most elements' outer s, or in no orbital, as between the atoms. Most metals' empty p shells aren't projected on, so their neighbours' counts and shares take in part of that weight.", "The d shell of Gd is wide enough to take in part of the neighbours' states, so its weight in the filled states and at the Fermi level can be too high.", "These states are calculated without spin–orbit coupling, which would split Gd 4f.", "The remaining notes are on the crystal's structure and ground state.", "r²SCAN can give a metal moments that are too large, or that the real one lacks, and can choose the wrong order."], "caution": "The crystal's structure or ground state is in some doubt; see the notes after the results.", "values": {"filled_shells": {"Gd 5d": {"electrons_per_atom": 2.1, "centre_eV": -2.31, "lower_mark_eV": -4.2, "upper_mark_eV": -0.6}, "Gd 4f": {"electrons_per_atom": 7.0, "centre_eV": -4.74, "lower_mark_eV": -4.8, "upper_mark_eV": -4.6}, "Ru 4d": {"electrons_per_atom": 7.2, "centre_eV": -2.43, "lower_mark_eV": -4.3, "upper_mark_eV": -0.7}}, "states_at_the_fermi_level_per_eV_per_atom": 0.98, "mean_states_per_eV_per_atom_in_ranges_from_the_fermi_level": {"−1.5 to 0 eV": 1.17, "−0.3 to 0 eV": 1.02, "0 to 0.3 eV": 0.93, "0 to 1.5 eV": 0.82}, "shares_at_the_fermi_level_percent": {"Ru 4d": 79, "Gd 5d": 14, "Gd 4f": 1, "the rest": 7}, "states_at_the_fermi_level_per_eV_per_atom_of_its_element": {"Gd 5d": 0.4, "Gd 4f": 0.022, "Ru 4d": 1.16}}, "structure": {"origin_choice": 2, "cell": {"a": 7.582}, "sites": [["Gd", "8a", 0.125, 0.125, 0.125], ["Ru", "16d", 0.5, 0.5, 0.5]], "relaxed_in": "r²SCAN", "starting_structure": "a calculated one from the Materials Project"}, "ground_state": {"method": "r²SCAN", "program": "our DFT code", "energy_above_hull_meV_per_atom": 0, "magnetic_order": "ferrimagnetic"}, "notes_on_the_results": {"notes": ["Within 1.5 eV of the Fermi level the density of states, per eV and atom and averaged over about 0.1 eV, is highest (1.86) at −0.95 eV. Within 1.5 eV of the Fermi level it is lowest (0.54) at −0.55 eV.", "The remaining notes are on the crystal's structure and ground state.", "The ground state leaves out spin–orbit coupling, which is strong on Ru, and can change or remove the moments, and with them the order and any gap."]}, "run_times": {"this_property": ["Our DFT code, r²SCAN single point with density of states (6 atoms, 8×8×8 k-mesh, 15×15×15 k-mesh for the density of states, spin-polarised): 45 s on 4 vCPUs (AMD EPYC)."]}}